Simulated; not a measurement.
{"material": "amorphous Al₀.₆Mg₀.₄O₀.₉₅N₀.₂₄ on 4H-SiC", "family": "amorphous insulators on GaN and silicon carbide", "design": {"channel": "4H-SiC", "host": "Al", "guest": "Mg", "share": 0.4, "nitrogen": 0.2}, "what": "one periodic stack of amorphous Al₀.₆Mg₀.₄O₀.₉₅N₀.₂₄ and 4H-SiC(0001), with two interfaces", "formula": "Al33Mg22C120H24N15O61Si120", "method": "Quenched from the melt with the learned potential PET-MAD, and partly relaxed in r²SCAN with the channel's inner planes held. The barriers use this stack's line-up, HSE06 edges for the channel, and dielectric-dependent PBE0 edges for the vibrating glass. The channel is two mirrored halves, whose backs are capped with hydrogen and face each other across a gap.", "check_against_measurements": {"summary": "Barriers for holes were compared with 18 photoemission values from three groups, mostly of simple oxides on GaN. A change of insulator within one group's values was 0.63 eV off, against 1.03 eV for predicting no change, but among the metal oxides alone it was hardly better than predicting no change. Barriers for electrons failed the same check (1.6 eV off, no better than no change), and oxynitrides, the interface's own dipole and the other properties are unchecked.", "properties": {"barrier for holes": {"bar": "missed, with an error in a change of 0.63 eV, where 0.5 was allowed and predicting no change gives 1.03", "least_change_taken_as_resolved": "0.65 eV"}}, "failed": {"barrier for electrons": "an error in a change of 1.63 eV, against a bar of 0.50 and 1.60 for predicting no change"}}, "known_limit": "Against 12 measured cases on GaN and SiC, ten of this method's conduction edges were within about 0.8 eV, as often high as low. MgO's was about 3 eV too low, and that of an oxide of Al and Ti 1.5 eV too high. So a change in the barrier for electrons between insulators was no better than predicting none.", "caveats": ["By our own rule, a cell is partly crystallised if its cations' strongest Bragg peak is over half a perfect crystal's. Glassy ones have 0.15 to 0.4 of it, and some lie between.", "The hybrid's gaps of these glasses can miss those of real films by about 2 eV either way. Silica's is 9.9 eV against a measured 8.9 (Afanas'ev and Stesmans, 2000), and MgO's barriers on GaN are 2.3 eV for holes and 0.1 for electrons, against a measured 1.2 and 2.8 (Supardan and colleagues, 2019)."], "against_photoemission": "This very pair wasn't compared. In the check's Al₂O₃ on 4H-SiC, the insulator's conduction edge over the channel's valence edge is 0.82 eV below one group's measured value, and the barrier for holes is 0.71 eV above one group's measured value. Nitrogen moves the valence edge, and this design may miss by another amount.", "quench_ps": 13.8, "partly_crystallised": false, "strongest_bragg_peak_of_the_cations": 0.291, "barriers_ev": {"electrons": 0.274, "holes": 1.876}, "r2scan_gap_at_one_k_point_ev": 2.403, "largest_force_left_ev_angstrom": 0.031, "structure_from_learned_potential": {"lattice_angstrom": [[9.228, 5.328, 0.0], [-9.228, 5.328, 0.0], [0.0, 0.0, 44.873]], "sites_fractional": [["Si", 0.9997, 0.5029, 0.6105], ["Si", 0.1689, 0.8355, 0.6119], ["Si", 0.0021, 0.0023, 0.6104], ["Si", 0.1663, 0.3419, 0.6091], ["Si", 0.3403, 0.6785, 0.6102], ["Si", 0.3377, 0.1775, 0.6108], ["Si", 0.5021, 0.508, 0.6106], ["Si", 0.6716, 0.8447, 0.611], ["Si", 0.5055, 0.0117, 0.6094], ["Si", 0.6678, 0.3355, 0.6088], ["Si", 0.8327, 0.6686, 0.6146], ["Si", 0.8405, 0.1774, 0.6111], ["C", 0.169, 0.6706, 0.5974], ["C", 0.334, 0.0066, 0.5979], ["C", 0.1686, 0.1725, 0.5975], ["C", 0.336, 0.5076, 0.5966], ["C", 0.5054, 0.8428, 0.5959], ["C", 0.5022, 0.3405, 0.5961], ["C", 0.6696, 0.6741, 0.5985], ["C", 0.8383, 0.0076, 0.5971], ["C", 0.6724, 0.1723, 0.5956], ["C", 0.8342, 0.5053, 0.5972], ["C", 0.0012, 0.8344, 0.5977], ["C", 0.0023, 0.3401, 0.5955], ["Si", 0.1668, 0.6673, 0.5548], ["Si", 0.3329, 0.001, 0.5549], ["Si", 0.167, 0.1673, 0.5546], ["Si", 0.3338, 0.5015, 0.5544], ["Si", 0.5011, 0.8349, 0.5542], ["Si", 0.5002, 0.3345, 0.5542], ["Si", 0.6676, 0.6679, 0.5553], ["Si", 0.8339, 0.0011, 0.5547], ["Si", 0.668, 0.1673, 0.554], ["Si", 0.8336, 0.5016, 0.5549], ["Si", 0.9997, 0.8326, 0.5552], ["Si", 1.0, 0.3343, 0.554], ["C", 0.1667, 0.5, 0.5407], ["C", 0.3333, 0.8333, 0.5407], ["C", 0.1667, 1.0, 0.5407], ["C", 0.3333, 0.3333, 0.5407], ["C", 0.5, 0.6667, 0.5407], ["C", 0.5, 0.1667, 0.5407], ["C", 0.6667, 0.5, 0.5407], ["C", 0.8333, 0.8333, 0.5407], ["C", 0.6667, 1.0, 0.5407], ["C", 0.8333, 0.3333, 0.5407], ["C", 0.0, 0.6667, 0.5407], ["C", 0.0, 0.1667, 0.5407], ["Si", 0.1667, 0.5, 0.4985], ["Si", 0.3333, 0.8333, 0.4985], ["Si", 0.1667, 1.0, 0.4985], ["Si", 0.3333, 0.3333, 0.4985], ["Si", 0.5, 0.6667, 0.4985], ["Si", 0.5, 0.1667, 0.4985], ["Si", 0.6667, 0.5, 0.4985], ["Si", 0.8333, 0.8333, 0.4985], ["Si", 0.6667, 1.0, 0.4985], ["Si", 0.8333, 0.3333, 0.4985], ["Si", 0.0, 0.6667, 0.4985], ["Si", 0.0, 0.1667, 0.4985], ["C", 0.1667, 0.6667, 0.4844], ["C", 0.3333, 0.0, 0.4844], ["C", 0.1667, 0.1667, 0.4844], ["C", 0.3333, 0.5, 0.4844], ["C", 0.5, 0.8333, 0.4844], ["C", 0.5, 0.3333, 0.4844], ["C", 0.6667, 0.6667, 0.4844], ["C", 0.8333, 0.0, 0.4844], ["C", 0.6667, 0.1667, 0.4844], ["C", 0.8333, 0.5, 0.4844], ["C", 0.0, 0.8333, 0.4844], ["C", 0.0, 0.3333, 0.4844], ["Si", 0.1667, 0.6667, 0.4424], ["Si", 0.3333, 0.0, 0.4424], ["Si", 0.1667, 0.1667, 0.4424], ["Si", 0.3333, 0.5, 0.4424], ["Si", 0.5, 0.8333, 0.4424], ["Si", 0.5, 0.3333, 0.4424], ["Si", 0.6667, 0.6667, 0.4424], ["Si", 0.8333, 0.0, 0.4424], ["Si", 0.6667, 0.1667, 0.4424], ["Si", 0.8333, 0.5, 0.4424], ["Si", 0.0, 0.8333, 0.4424], ["Si", 0.0, 0.3333, 0.4424], ["C", 1.0, 0.5, 0.4285], ["C", 0.1667, 0.8333, 0.4285], ["C", 0.0, 0.0, 0.4285], ["C", 0.1667, 0.3333, 0.4285], ["C", 0.3333, 0.6667, 0.4285], ["C", 0.3333, 0.1667, 0.4285], ["C", 0.5, 0.5, 0.4285], ["C", 0.6667, 0.8333, 0.4285], ["C", 0.5, 1.0, 0.4285], ["C", 0.6667, 0.3333, 0.4285], ["C", 0.8333, 0.6667, 0.4285], ["C", 0.8333, 0.1667, 0.4285], ["Si", 1.0, 0.5, 0.3863], ["Si", 0.1667, 0.8333, 0.3863], ["Si", 0.0, 0.0, 0.3863], ["Si", 0.1667, 0.3333, 0.3863], ["Si", 0.3333, 0.6667, 0.3863], ["Si", 0.3333, 0.1667, 0.3863], ["Si", 0.5, 0.5, 0.3863], ["Si", 0.6667, 0.8333, 0.3863], ["Si", 0.5, 1.0, 0.3863], ["Si", 0.6667, 0.3333, 0.3863], ["Si", 0.8333, 0.6667, 0.3863], ["Si", 0.8333, 0.1667, 0.3863], ["C", 0.1667, 0.6667, 0.3722], ["C", 0.3333, 0.0, 0.3722], ["C", 0.1667, 0.1667, 0.3722], ["C", 0.3333, 0.5, 0.3722], ["C", 0.5, 0.8333, 0.3722], ["C", 0.5, 0.3333, 0.3722], ["C", 0.6667, 0.6667, 0.3722], ["C", 0.8333, 0.0, 0.3722], ["C", 0.6667, 0.1667, 0.3722], ["C", 0.8333, 0.5, 0.3722], ["C", 0.0, 0.8333, 0.3722], ["C", 0.0, 0.3333, 0.3722], ["H", 0.1667, 0.6667, 0.3484], ["H", 0.3333, 0.0, 0.3484], ["H", 0.1667, 0.1667, 0.3484], ["H", 0.3333, 0.5, 0.3484], ["H", 0.5, 0.8333, 0.3484], ["H", 0.5, 0.3333, 0.3484], ["H", 0.6667, 0.6667, 0.3484], ["H", 0.8333, 0.0, 0.3484], ["H", 0.6667, 0.1667, 0.3484], ["H", 0.8333, 0.5, 0.3484], ["H", 0.0, 0.8333, 0.3484], ["H", 0.0, 0.3333, 0.3484], ["Si", 0.9963, 0.4993, 0.999], ["Si", 0.1662, 0.8391, 0.9994], ["Si", 0.0009, 0.0002, 0.0007], ["Si", 0.1635, 0.3335, 0.0007], ["Si", 0.3334, 0.6704, 0.998], ["Si", 0.3348, 0.1724, 0.0005], ["Si", 0.503, 0.5032, 0.997], ["Si", 0.6694, 0.8376, 0.9999], ["Si", 0.4956, 0.9961, 0.9984], ["Si", 0.666, 0.3321, 0.0013], ["Si", 0.8321, 0.6658, 0.001], ["Si", 0.8363, 0.1664, 0.0014], ["C", 0.1671, 0.6695, 0.0124], ["C", 0.3343, 0.0035, 0.0137], ["C", 0.1672, 0.1692, 0.0147], ["C", 0.335, 0.5023, 0.0115], ["C", 0.4993, 0.8331, 0.0132], ["C", 0.5016, 0.3383, 0.0133], ["C", 0.6653, 0.6673, 0.0131], ["C", 0.8345, 0.0001, 0.015], ["C", 0.6647, 0.1637, 0.0132], ["C", 0.8313, 0.4998, 0.0147], ["C", 0.9985, 0.8322, 0.0142], ["C", 0.0002, 0.3354, 0.0148], ["Si", 0.167, 0.6674, 0.0553], ["Si", 0.3336, 0.0005, 0.0559], ["Si", 0.1665, 0.167, 0.0564], ["Si", 0.3341, 0.5007, 0.0553], ["Si", 0.4995, 0.8333, 0.0557], ["Si", 0.5002, 0.3348, 0.0559], ["Si", 0.6659, 0.6662, 0.0558], ["Si", 0.8335, 0.9999, 0.0565], ["Si", 0.666, 0.1657, 0.0559], ["Si", 0.8333, 0.5001, 0.0564], ["Si", 0.9998, 0.833, 0.0562], ["Si", 0.0002, 0.3338, 0.0564], ["C", 0.1667, 0.5, 0.07], ["C", 0.3333, 0.8333, 0.07], ["C", 0.1667, 1.0, 0.07], ["C", 0.3333, 0.3333, 0.07], ["C", 0.5, 0.6667, 0.07], ["C", 0.5, 0.1667, 0.07], ["C", 0.6667, 0.5, 0.07], ["C", 0.8333, 0.8333, 0.07], ["C", 0.6667, 1.0, 0.07], ["C", 0.8333, 0.3333, 0.07], ["C", 0.0, 0.6667, 0.07], ["C", 0.0, 0.1667, 0.07], ["Si", 0.1667, 0.5, 0.1122], ["Si", 0.3333, 0.8333, 0.1122], ["Si", 0.1667, 1.0, 0.1122], ["Si", 0.3333, 0.3333, 0.1122], ["Si", 0.5, 0.6667, 0.1122], ["Si", 0.5, 0.1667, 0.1122], ["Si", 0.6667, 0.5, 0.1122], ["Si", 0.8333, 0.8333, 0.1122], ["Si", 0.6667, 1.0, 0.1122], ["Si", 0.8333, 0.3333, 0.1122], ["Si", 0.0, 0.6667, 0.1122], ["Si", 0.0, 0.1667, 0.1122], ["C", 0.1667, 0.6667, 0.1263], ["C", 0.3333, 0.0, 0.1263], ["C", 0.1667, 0.1667, 0.1263], ["C", 0.3333, 0.5, 0.1263], ["C", 0.5, 0.8333, 0.1263], ["C", 0.5, 0.3333, 0.1263], ["C", 0.6667, 0.6667, 0.1263], ["C", 0.8333, 0.0, 0.1263], ["C", 0.6667, 0.1667, 0.1263], ["C", 0.8333, 0.5, 0.1263], ["C", 0.0, 0.8333, 0.1263], ["C", 0.0, 0.3333, 0.1263], ["Si", 0.1667, 0.6667, 0.1683], ["Si", 0.3333, 0.0, 0.1683], ["Si", 0.1667, 0.1667, 0.1683], ["Si", 0.3333, 0.5, 0.1683], ["Si", 0.5, 0.8333, 0.1683], ["Si", 0.5, 0.3333, 0.1683], ["Si", 0.6667, 0.6667, 0.1683], ["Si", 0.8333, 0.0, 0.1683], ["Si", 0.6667, 0.1667, 0.1683], ["Si", 0.8333, 0.5, 0.1683], ["Si", 0.0, 0.8333, 0.1683], ["Si", 0.0, 0.3333, 0.1683], ["C", 1.0, 0.5, 0.1822], ["C", 0.1667, 0.8333, 0.1822], ["C", 0.0, 0.0, 0.1822], ["C", 0.1667, 0.3333, 0.1822], ["C", 0.3333, 0.6667, 0.1822], ["C", 0.3333, 0.1667, 0.1822], ["C", 0.5, 0.5, 0.1822], ["C", 0.6667, 0.8333, 0.1822], ["C", 0.5, 1.0, 0.1822], ["C", 0.6667, 0.3333, 0.1822], ["C", 0.8333, 0.6667, 0.1822], ["C", 0.8333, 0.1667, 0.1822], ["Si", 1.0, 0.5, 0.2244], ["Si", 0.1667, 0.8333, 0.2244], ["Si", 0.0, 0.0, 0.2244], ["Si", 0.1667, 0.3333, 0.2244], ["Si", 0.3333, 0.6667, 0.2244], ["Si", 0.3333, 0.1667, 0.2244], ["Si", 0.5, 0.5, 0.2244], ["Si", 0.6667, 0.8333, 0.2244], ["Si", 0.5, 1.0, 0.2244], ["Si", 0.6667, 0.3333, 0.2244], ["Si", 0.8333, 0.6667, 0.2244], ["Si", 0.8333, 0.1667, 0.2244], ["C", 0.1667, 0.6667, 0.2385], ["C", 0.3333, 0.0, 0.2385], ["C", 0.1667, 0.1667, 0.2385], ["C", 0.3333, 0.5, 0.2385], ["C", 0.5, 0.8333, 0.2385], ["C", 0.5, 0.3333, 0.2385], ["C", 0.6667, 0.6667, 0.2385], ["C", 0.8333, 0.0, 0.2385], ["C", 0.6667, 0.1667, 0.2385], ["C", 0.8333, 0.5, 0.2385], ["C", 0.0, 0.8333, 0.2385], ["C", 0.0, 0.3333, 0.2385], ["H", 0.1667, 0.6667, 0.2623], ["H", 0.3333, 0.0, 0.2623], ["H", 0.1667, 0.1667, 0.2623], ["H", 0.3333, 0.5, 0.2623], ["H", 0.5, 0.8333, 0.2623], ["H", 0.5, 0.3333, 0.2623], ["H", 0.6667, 0.6667, 0.2623], ["H", 0.8333, 0.0, 0.2623], ["H", 0.6667, 0.1667, 0.2623], ["H", 0.8333, 0.5, 0.2623], ["H", 0.0, 0.8333, 0.2623], ["H", 0.0, 0.3333, 0.2623], ["Mg", 0.8469, 0.8344, 0.7188], ["Al", 0.2541, 0.6095, 0.888], ["Mg", 0.1066, 0.2572, 0.8876], ["O", 0.5727, 0.9071, 0.7577], ["O", 0.9269, 0.228, 0.8566], ["Mg", 0.2329, 0.8012, 0.8348], ["O", 0.4588, 0.3991, 0.7623], ["Mg", 0.6694, 0.157, 0.9465], ["Mg", 0.8446, 0.8314, 0.9432], ["O", 0.1518, 0.6602, 0.9113], ["O", 0.3171, 0.3633, 0.7004], ["O", 0.3333, 0.1857, 0.964], ["O", 0.5006, 0.7193, 0.835], ["O", 0.4848, 0.5023, 0.6476], ["O", 0.1574, 0.1594, 0.9199], ["N", 0.6328, 0.6998, 0.7862], ["Mg", 0.1536, 0.1256, 0.8204], ["Al", 0.6986, 0.3455, 0.8843], ["O", 0.4552, 0.4126, 0.8997], ["Al", 0.7958, 0.136, 0.8878], ["O", 0.1511, 0.3299, 0.9632], ["Al", 0.1551, 0.2789, 0.721], ["Al", 0.5309, 0.8004, 0.7929], ["O", 0.8649, 0.1954, 0.6472], ["Mg", 0.4064, 0.271, 0.725], ["N", 0.531, 0.2564, 0.8615], ["O", 0.5112, 0.0222, 0.646], ["Al", 0.5927, 0.8322, 0.7223], ["O", 0.1598, 0.8263, 0.6491], ["Al", 0.0534, 0.4963, 0.7268], ["O", 0.6406, 0.1648, 0.7403], ["Mg", 0.9313, 0.6757, 0.7699], ["O", 0.364, 0.7132, 0.6461], ["O", 0.7459, 0.4935, 0.7559], ["Al", 0.4104, 0.3279, 0.8639], ["Al", 0.4567, 0.0799, 0.8853], ["O", 0.4678, 0.4541, 0.8309], ["O", 0.0341, 0.8816, 0.7011], ["Al", 0.6758, 0.0914, 0.7767], ["O", 0.6338, 0.2035, 0.8008], ["O", 0.1545, 0.5298, 0.6939], ["O", 0.9567, 0.8659, 0.7557], ["Al", 0.6216, 0.6382, 0.8249], ["O", 0.102, 0.3771, 0.7461], ["O", 0.7415, 0.4854, 0.9136], ["O", 0.673, 0.3339, 0.9642], ["Al", 0.4447, 0.9976, 0.7242], ["N", 0.654, 0.1659, 0.9012], ["O", 0.4341, 0.7628, 0.8949], ["Al", 0.0076, 0.8359, 0.6638], ["O", 0.011, 0.2196, 0.6954], ["O", 0.7181, 0.9505, 0.872], ["Mg", 0.837, 0.0437, 0.8337], ["N", 0.8357, 0.668, 0.6534], ["Al", 0.6131, 0.5728, 0.7549], ["O", 0.6718, 0.8693, 0.6479], ["Al", 0.7769, 0.82, 0.8833], ["O", 0.169, 0.3507, 0.6462], ["O", 0.8211, 0.652, 0.9633], ["Al", 0.0018, 0.1579, 0.9461], ["O", 0.4932, 0.9869, 0.9616], ["Al", 0.4897, 0.1425, 0.8268], ["Mg", 0.147, 0.5091, 0.9414], ["Al", 0.0157, 0.3669, 0.6727], ["O", 0.2119, 0.1749, 0.8632], ["O", 0.2245, 0.4506, 0.9063], ["O", 0.6683, 0.7117, 0.9131], ["Al", 0.1936, 0.0372, 0.9439], ["Mg", 0.2486, 0.7241, 0.6797], ["O", 0.6775, 0.8378, 0.9636], ["Al", 0.3223, 0.3551, 0.6628], ["O", 0.6755, 0.9728, 0.8075], ["O", 0.1739, 0.8693, 0.9631], ["N", 0.2861, 0.0017, 0.9082], ["O", 0.7663, 0.7292, 0.8509], ["Al", 0.0347, 0.3097, 0.7826], ["O", 0.3339, 0.7316, 0.7933], ["Al", 0.3709, 0.342, 0.7965], ["Mg", 0.2927, 0.8394, 0.9341], ["Mg", 0.016, 0.6433, 0.8805], ["O", 0.503, 0.503, 0.9581], ["O", 0.8693, 0.1439, 0.7694], ["N", 0.6348, 0.682, 0.721], ["Mg", 0.6265, 0.5765, 0.6825], ["O", 0.9306, 0.1742, 0.9123], ["Mg", 0.8314, 0.9162, 0.78], ["Al", 0.5151, 0.226, 0.6716], ["O", 0.9979, 0.9879, 0.6473], ["Al", 0.2184, 0.7784, 0.7721], ["O", 0.3543, 0.2105, 0.6481], ["O", 0.8642, 0.4478, 0.8647], ["Al", 0.9527, 0.7868, 0.8268], ["N", 0.0094, 0.0036, 0.9628], ["O", 0.3537, 0.1743, 0.8097], ["O", 0.3342, 0.675, 0.9603], ["Al", 0.1363, 0.9955, 0.8858], ["O", 0.9505, 0.3916, 0.8041], ["N", 0.2829, 0.9307, 0.7473], ["Mg", 0.8706, 0.0423, 0.6704], ["O", 0.6588, 0.3194, 0.6448], ["O", 0.0777, 0.8335, 0.8585], ["Al", 0.1352, 0.9635, 0.7359], ["Al", 0.7147, 0.3598, 0.7264], ["O", 0.9894, 0.4862, 0.6468], ["O", 0.8433, 0.1598, 0.9649], ["Al", 0.9849, 0.4135, 0.8431], ["Al", 0.5196, 0.8579, 0.8606], ["O", 0.9474, 0.9013, 0.8998], ["Mg", 0.5181, 0.7486, 0.9358], ["O", 0.1075, 0.796, 0.8014], ["N", 0.9801, 0.4919, 0.9618], ["N", 0.8787, 0.3818, 0.7073], ["Mg", 0.8152, 0.4698, 0.6707], ["O", 0.1863, 0.1487, 0.7376], ["O", 0.9548, 0.9604, 0.818], ["N", 0.1635, 0.58, 0.8516], ["O", 0.0751, 0.6286, 0.7523], ["N", 0.4366, 0.9682, 0.8496], ["Al", 0.6004, 0.5273, 0.9224], ["Al", 0.8257, 0.4951, 0.9497], ["Mg", 0.2888, 0.5524, 0.82], ["Mg", 0.7726, 0.4157, 0.7979], ["N", 0.1916, 0.3284, 0.8038], ["O", 0.7733, 0.9719, 0.7096], ["O", 0.411, 0.1071, 0.6998], ["N", 0.6074, 0.3849, 0.6977], ["Mg", 0.8392, 0.1754, 0.7236], ["Al", 0.5185, 0.875, 0.6624], ["O", 0.8305, 0.6157, 0.8099], ["Mg", 0.3158, 0.343, 0.9357], ["N", 0.4597, 0.8581, 0.7004]]}, "structure_after_r2scan": {"lattice_angstrom": [[9.228, 5.328, 0.0], [-9.228, 5.328, 0.0], [0.0, 0.0, 44.873]], "sites_fractional": [["Si", 0.998, 0.498, 0.6109], ["Si", 0.1672, 0.8312, 0.6118], ["Si", 0.0005, 0.9975, 0.6107], ["Si", 0.1645, 0.3372, 0.6093], ["Si", 0.3375, 0.6736, 0.6101], ["Si", 0.3359, 0.1727, 0.6106], ["Si", 0.4994, 0.503, 0.6109], ["Si", 0.669, 0.8402, 0.6109], ["Si", 0.5037, 0.0078, 0.6097], ["Si", 0.6658, 0.3312, 0.6089], ["Si", 0.8299, 0.663, 0.6148], ["Si", 0.8387, 0.1727, 0.6111], ["C", 0.1668, 0.6664, 0.5973], ["C", 0.3328, 0.0027, 0.5979], ["C", 0.1668, 0.1684, 0.5975], ["C", 0.334, 0.5036, 0.5967], ["C", 0.503, 0.8391, 0.5961], ["C", 0.5007, 0.3369, 0.5961], ["C", 0.6673, 0.6699, 0.5987], ["C", 0.8367, 0.0034, 0.5972], ["C", 0.6706, 0.1683, 0.5957], ["C", 0.8327, 0.501, 0.5973], ["C", 0.9995, 0.8305, 0.5977], ["C", 0.0008, 0.336, 0.5956], ["Si", 0.1663, 0.6663, 0.5549], ["Si", 0.3328, 0.0004, 0.555], ["Si", 0.1666, 0.1666, 0.5548], ["Si", 0.3335, 0.5009, 0.5546], ["Si", 0.5009, 0.8345, 0.5544], ["Si", 0.5, 0.3341, 0.5544], ["Si", 0.6671, 0.6671, 0.5555], ["Si", 0.8338, 0.0006, 0.5548], ["Si", 0.6678, 0.1666, 0.5542], ["Si", 0.8334, 0.5008, 0.555], ["Si", 0.9994, 0.8319, 0.5553], ["Si", 0.9998, 0.3337, 0.5542], ["C", 0.1667, 0.5, 0.5407], ["C", 0.3333, 0.8333, 0.5407], ["C", 0.1667, 1.0, 0.5407], ["C", 0.3333, 0.3333, 0.5407], ["C", 0.5, 0.6667, 0.5407], ["C", 0.5, 0.1667, 0.5407], ["C", 0.6667, 0.5, 0.5407], ["C", 0.8333, 0.8333, 0.5407], ["C", 0.6667, 1.0, 0.5407], ["C", 0.8333, 0.3333, 0.5407], ["C", 0.0, 0.6667, 0.5407], ["C", 0.0, 0.1667, 0.5407], ["Si", 0.1667, 0.5, 0.4985], ["Si", 0.3333, 0.8333, 0.4985], ["Si", 0.1667, 1.0, 0.4985], ["Si", 0.3333, 0.3333, 0.4985], ["Si", 0.5, 0.6667, 0.4985], ["Si", 0.5, 0.1667, 0.4985], ["Si", 0.6667, 0.5, 0.4985], ["Si", 0.8333, 0.8333, 0.4985], ["Si", 0.6667, 1.0, 0.4985], ["Si", 0.8333, 0.3333, 0.4985], ["Si", 0.0, 0.6667, 0.4985], ["Si", 0.0, 0.1667, 0.4985], ["C", 0.1667, 0.6667, 0.4844], ["C", 0.3333, 0.0, 0.4844], ["C", 0.1667, 0.1667, 0.4844], ["C", 0.3333, 0.5, 0.4844], ["C", 0.5, 0.8333, 0.4844], ["C", 0.5, 0.3333, 0.4844], ["C", 0.6667, 0.6667, 0.4844], ["C", 0.8333, 0.0, 0.4844], ["C", 0.6667, 0.1667, 0.4844], ["C", 0.8333, 0.5, 0.4844], ["C", 0.0, 0.8333, 0.4844], ["C", 0.0, 0.3333, 0.4844], ["Si", 0.1667, 0.6667, 0.4424], ["Si", 0.3333, 0.0, 0.4424], ["Si", 0.1667, 0.1667, 0.4424], ["Si", 0.3333, 0.5, 0.4424], ["Si", 0.5, 0.8333, 0.4424], ["Si", 0.5, 0.3333, 0.4424], ["Si", 0.6667, 0.6667, 0.4424], ["Si", 0.8333, 0.0, 0.4424], ["Si", 0.6667, 0.1667, 0.4424], ["Si", 0.8333, 0.5, 0.4424], ["Si", 0.0, 0.8333, 0.4424], ["Si", 0.0, 0.3333, 0.4424], ["C", 1.0, 0.5, 0.4285], ["C", 0.1667, 0.8333, 0.4285], ["C", 0.0, 0.0, 0.4285], ["C", 0.1667, 0.3333, 0.4285], ["C", 0.3333, 0.6667, 0.4285], ["C", 0.3333, 0.1667, 0.4285], ["C", 0.5, 0.5, 0.4285], ["C", 0.6667, 0.8333, 0.4285], ["C", 0.5, 1.0, 0.4285], ["C", 0.6667, 0.3333, 0.4285], ["C", 0.8333, 0.6667, 0.4285], ["C", 0.8333, 0.1667, 0.4285], ["Si", 1.0, 0.5, 0.3863], ["Si", 0.1667, 0.8333, 0.3863], ["Si", 0.0, 0.0, 0.3863], ["Si", 0.1667, 0.3333, 0.3863], ["Si", 0.3333, 0.6667, 0.3863], ["Si", 0.3333, 0.1667, 0.3863], ["Si", 0.5, 0.5, 0.3863], ["Si", 0.6667, 0.8333, 0.3863], ["Si", 0.5, 1.0, 0.3863], ["Si", 0.6667, 0.3333, 0.3863], ["Si", 0.8333, 0.6667, 0.3863], ["Si", 0.8333, 0.1667, 0.3863], ["C", 0.1667, 0.6667, 0.3722], ["C", 0.3333, 0.0, 0.3722], ["C", 0.1667, 0.1667, 0.3722], ["C", 0.3333, 0.5, 0.3722], ["C", 0.5, 0.8333, 0.3722], ["C", 0.5, 0.3333, 0.3722], ["C", 0.6667, 0.6667, 0.3722], ["C", 0.8333, 0.0, 0.3722], ["C", 0.6667, 0.1667, 0.3722], ["C", 0.8333, 0.5, 0.3722], ["C", 0.0, 0.8333, 0.3722], ["C", 0.0, 0.3333, 0.3722], ["H", 0.1667, 0.6667, 0.3484], ["H", 0.3333, 0.0, 0.3484], ["H", 0.1667, 0.1667, 0.3484], ["H", 0.3333, 0.5, 0.3484], ["H", 0.5, 0.8333, 0.3484], ["H", 0.5, 0.3333, 0.3484], ["H", 0.6667, 0.6667, 0.3484], ["H", 0.8333, 0.0, 0.3484], ["H", 0.6667, 0.1667, 0.3484], ["H", 0.8333, 0.5, 0.3484], ["H", 0.0, 0.8333, 0.3484], ["H", 0.0, 0.3333, 0.3484], ["Si", 0.9953, 0.4958, 0.9991], ["Si", 0.1648, 0.835, 0.9997], ["Si", 0.9985, 0.995, 0.0006], ["Si", 0.1616, 0.3288, 0.0009], ["Si", 0.3318, 0.6664, 0.9982], ["Si", 0.3325, 0.1673, 0.0004], ["Si", 0.5009, 0.4986, 0.997], ["Si", 0.6672, 0.8338, 0.9996], ["Si", 0.4938, 0.9927, 0.9988], ["Si", 0.6643, 0.3279, 0.0012], ["Si", 0.8304, 0.6614, 0.001], ["Si", 0.8352, 0.1629, 0.0014], ["C", 0.1659, 0.6662, 0.0126], ["C", 0.3325, 0.0, 0.014], ["C", 0.1654, 0.165, 0.0147], ["C", 0.3333, 0.4983, 0.0115], ["C", 0.498, 0.8297, 0.0133], ["C", 0.4998, 0.3341, 0.0131], ["C", 0.664, 0.664, 0.0129], ["C", 0.8325, 0.9963, 0.015], ["C", 0.6639, 0.1608, 0.0134], ["C", 0.8298, 0.4961, 0.0148], ["C", 0.9968, 0.8279, 0.0144], ["C", 0.9992, 0.3321, 0.0149], ["Si", 0.1668, 0.6668, 0.0553], ["Si", 0.3333, 0.9999, 0.0559], ["Si", 0.1661, 0.1662, 0.0563], ["Si", 0.3338, 0.4999, 0.0552], ["Si", 0.4994, 0.8326, 0.0556], ["Si", 0.5, 0.3342, 0.0558], ["Si", 0.6656, 0.6657, 0.0556], ["Si", 0.8332, 0.9992, 0.0563], ["Si", 0.6659, 0.1651, 0.0559], ["Si", 0.833, 0.4995, 0.0563], ["Si", 0.9994, 0.8322, 0.0562], ["Si", 0.9999, 0.3332, 0.0563], ["C", 0.1667, 0.5, 0.07], ["C", 0.3333, 0.8333, 0.07], ["C", 0.1667, 1.0, 0.07], ["C", 0.3333, 0.3333, 0.07], ["C", 0.5, 0.6667, 0.07], ["C", 0.5, 0.1667, 0.07], ["C", 0.6667, 0.5, 0.07], ["C", 0.8333, 0.8333, 0.07], ["C", 0.6667, 1.0, 0.07], ["C", 0.8333, 0.3333, 0.07], ["C", 0.0, 0.6667, 0.07], ["C", 0.0, 0.1667, 0.07], ["Si", 0.1667, 0.5, 0.1122], ["Si", 0.3333, 0.8333, 0.1122], ["Si", 0.1667, 1.0, 0.1122], ["Si", 0.3333, 0.3333, 0.1122], ["Si", 0.5, 0.6667, 0.1122], ["Si", 0.5, 0.1667, 0.1122], ["Si", 0.6667, 0.5, 0.1122], ["Si", 0.8333, 0.8333, 0.1122], ["Si", 0.6667, 1.0, 0.1122], ["Si", 0.8333, 0.3333, 0.1122], ["Si", 0.0, 0.6667, 0.1122], ["Si", 0.0, 0.1667, 0.1122], ["C", 0.1667, 0.6667, 0.1263], ["C", 0.3333, 0.0, 0.1263], ["C", 0.1667, 0.1667, 0.1263], ["C", 0.3333, 0.5, 0.1263], ["C", 0.5, 0.8333, 0.1263], ["C", 0.5, 0.3333, 0.1263], ["C", 0.6667, 0.6667, 0.1263], ["C", 0.8333, 0.0, 0.1263], ["C", 0.6667, 0.1667, 0.1263], ["C", 0.8333, 0.5, 0.1263], ["C", 0.0, 0.8333, 0.1263], ["C", 0.0, 0.3333, 0.1263], ["Si", 0.1667, 0.6667, 0.1683], ["Si", 0.3333, 0.0, 0.1683], ["Si", 0.1667, 0.1667, 0.1683], ["Si", 0.3333, 0.5, 0.1683], ["Si", 0.5, 0.8333, 0.1683], ["Si", 0.5, 0.3333, 0.1683], ["Si", 0.6667, 0.6667, 0.1683], ["Si", 0.8333, 0.0, 0.1683], ["Si", 0.6667, 0.1667, 0.1683], ["Si", 0.8333, 0.5, 0.1683], ["Si", 0.0, 0.8333, 0.1683], ["Si", 0.0, 0.3333, 0.1683], ["C", 1.0, 0.5, 0.1822], ["C", 0.1667, 0.8333, 0.1822], ["C", 0.0, 0.0, 0.1822], ["C", 0.1667, 0.3333, 0.1822], ["C", 0.3333, 0.6667, 0.1822], ["C", 0.3333, 0.1667, 0.1822], ["C", 0.5, 0.5, 0.1822], ["C", 0.6667, 0.8333, 0.1822], ["C", 0.5, 1.0, 0.1822], ["C", 0.6667, 0.3333, 0.1822], ["C", 0.8333, 0.6667, 0.1822], ["C", 0.8333, 0.1667, 0.1822], ["Si", 1.0, 0.5, 0.2244], ["Si", 0.1667, 0.8333, 0.2244], ["Si", 0.0, 0.0, 0.2244], ["Si", 0.1667, 0.3333, 0.2244], ["Si", 0.3333, 0.6667, 0.2244], ["Si", 0.3333, 0.1667, 0.2244], ["Si", 0.5, 0.5, 0.2244], ["Si", 0.6667, 0.8333, 0.2244], ["Si", 0.5, 1.0, 0.2244], ["Si", 0.6667, 0.3333, 0.2244], ["Si", 0.8333, 0.6667, 0.2244], ["Si", 0.8333, 0.1667, 0.2244], ["C", 0.1667, 0.6667, 0.2385], ["C", 0.3333, 0.0, 0.2385], ["C", 0.1667, 0.1667, 0.2385], ["C", 0.3333, 0.5, 0.2385], ["C", 0.5, 0.8333, 0.2385], ["C", 0.5, 0.3333, 0.2385], ["C", 0.6667, 0.6667, 0.2385], ["C", 0.8333, 0.0, 0.2385], ["C", 0.6667, 0.1667, 0.2385], ["C", 0.8333, 0.5, 0.2385], ["C", 0.0, 0.8333, 0.2385], ["C", 0.0, 0.3333, 0.2385], ["H", 0.1667, 0.6667, 0.2623], ["H", 0.3333, 0.0, 0.2623], ["H", 0.1667, 0.1667, 0.2623], ["H", 0.3333, 0.5, 0.2623], ["H", 0.5, 0.8333, 0.2623], ["H", 0.5, 0.3333, 0.2623], ["H", 0.6667, 0.6667, 0.2623], ["H", 0.8333, 0.0, 0.2623], ["H", 0.6667, 0.1667, 0.2623], ["H", 0.8333, 0.5, 0.2623], ["H", 0.0, 0.8333, 0.2623], ["H", 0.0, 0.3333, 0.2623], ["Mg", 0.8409, 0.8157, 0.7185], ["Al", 0.2507, 0.5911, 0.8879], ["Mg", 0.101, 0.2377, 0.8876], ["O", 0.5688, 0.8834, 0.7579], ["O", 0.9206, 0.2057, 0.8564], ["Mg", 0.2276, 0.7761, 0.8346], ["O", 0.4502, 0.3766, 0.7623], ["Mg", 0.6663, 0.1467, 0.9465], ["Mg", 0.839, 0.8219, 0.943], ["O", 0.1504, 0.6454, 0.9109], ["O", 0.3097, 0.3453, 0.7006], ["O", 0.3294, 0.1769, 0.9641], ["O", 0.4933, 0.6963, 0.8353], ["O", 0.48, 0.4924, 0.6479], ["O", 0.1536, 0.1492, 0.9205], ["N", 0.6245, 0.6735, 0.7868], ["Mg", 0.1461, 0.099, 0.8201], ["Al", 0.6919, 0.3247, 0.8842], ["O", 0.4513, 0.393, 0.8998], ["Al", 0.7898, 0.1162, 0.8876], ["O", 0.1478, 0.3216, 0.9634], ["Al", 0.1473, 0.2574, 0.7207], ["Al", 0.5243, 0.7761, 0.793], ["O", 0.8622, 0.1874, 0.6474], ["Mg", 0.3986, 0.251, 0.7248], ["N", 0.5247, 0.2343, 0.8614], ["O", 0.5084, 0.017, 0.6465], ["Al", 0.587, 0.8135, 0.722], ["O", 0.1568, 0.8191, 0.6489], ["Al", 0.0472, 0.4758, 0.7269], ["O", 0.6331, 0.1424, 0.7399], ["Mg", 0.9247, 0.6515, 0.7701], ["O", 0.3592, 0.7054, 0.6461], ["O", 0.7379, 0.4697, 0.756], ["Al", 0.4033, 0.3046, 0.8642], ["Al", 0.4504, 0.0588, 0.8853], ["O", 0.4577, 0.4296, 0.8312], ["O", 0.0284, 0.8624, 0.7012], ["Al", 0.6683, 0.0664, 0.7767], ["O", 0.6261, 0.1775, 0.8007], ["O", 0.1495, 0.5131, 0.6942], ["O", 0.9488, 0.8418, 0.7558], ["Al", 0.6102, 0.6139, 0.8256], ["O", 0.0927, 0.3536, 0.7459], ["O", 0.738, 0.469, 0.9134], ["O", 0.6713, 0.3272, 0.9642], ["Al", 0.438, 0.9808, 0.7239], ["N", 0.6473, 0.1454, 0.9013], ["O", 0.4315, 0.7417, 0.8948], ["Al", 0.0041, 0.8258, 0.6637], ["O", 0.0048, 0.2029, 0.695], ["O", 0.7131, 0.9298, 0.8719], ["Mg", 0.8318, 0.023, 0.8333], ["N", 0.8319, 0.6586, 0.6536], ["Al", 0.6054, 0.5501, 0.7551], ["O", 0.6678, 0.8645, 0.6478], ["Al", 0.7723, 0.7995, 0.8829], ["O", 0.1663, 0.3427, 0.6464], ["O", 0.8185, 0.6441, 0.9633], ["Al", 0.9998, 0.1489, 0.946], ["O", 0.4895, 0.9836, 0.9623], ["Al", 0.4819, 0.1183, 0.8268], ["Mg", 0.1436, 0.4974, 0.9415], ["Al", 0.0099, 0.3523, 0.6725], ["O", 0.2046, 0.1503, 0.8632], ["O", 0.2203, 0.4335, 0.9067], ["O", 0.6659, 0.6948, 0.9132], ["Al", 0.1903, 0.0273, 0.9436], ["Mg", 0.2431, 0.7083, 0.6804], ["O", 0.6725, 0.8308, 0.9632], ["Al", 0.3184, 0.3442, 0.6629], ["O", 0.6684, 0.948, 0.8077], ["O", 0.1714, 0.8616, 0.9635], ["N", 0.2804, 0.9859, 0.9084], ["O", 0.7573, 0.7023, 0.8511], ["Al", 0.0274, 0.2857, 0.7826], ["O", 0.3283, 0.7102, 0.7935], ["Al", 0.3623, 0.3175, 0.7966], ["Mg", 0.2876, 0.8251, 0.9349], ["Mg", 0.011, 0.6186, 0.8803], ["O", 0.4992, 0.4969, 0.9578], ["O", 0.8618, 0.1216, 0.7695], ["N", 0.6284, 0.6628, 0.7216], ["Mg", 0.6202, 0.559, 0.6829], ["O", 0.9248, 0.1596, 0.9123], ["Mg", 0.821, 0.8873, 0.7805], ["Al", 0.5094, 0.2087, 0.671], ["O", 0.9944, 0.9785, 0.6475], ["Al", 0.2131, 0.758, 0.7721], ["O", 0.3506, 0.2008, 0.648], ["O", 0.8585, 0.4239, 0.865], ["Al", 0.9463, 0.7615, 0.8268], ["N", 0.0049, 0.9938, 0.9629], ["O", 0.3467, 0.1508, 0.8097], ["O", 0.331, 0.6676, 0.9606], ["Al", 0.1303, 0.9704, 0.885], ["O", 0.9438, 0.3682, 0.804], ["N", 0.2762, 0.9095, 0.7471], ["Mg", 0.8631, 0.0287, 0.67], ["O", 0.6545, 0.3123, 0.6447], ["O", 0.0704, 0.8083, 0.8586], ["Al", 0.1279, 0.9415, 0.736], ["Al", 0.7072, 0.3387, 0.7261], ["O", 0.9867, 0.4776, 0.6472], ["O", 0.8424, 0.1548, 0.9651], ["Al", 0.9785, 0.3905, 0.843], ["Al", 0.5142, 0.8365, 0.8605], ["O", 0.9435, 0.8871, 0.899], ["Mg", 0.5117, 0.7247, 0.936], ["O", 0.1032, 0.7755, 0.8015], ["N", 0.9797, 0.4875, 0.962], ["N", 0.8727, 0.3638, 0.7072], ["Mg", 0.8115, 0.4579, 0.6709], ["O", 0.1773, 0.1263, 0.7372], ["O", 0.9461, 0.934, 0.8183], ["N", 0.1568, 0.556, 0.8517], ["O", 0.0695, 0.6069, 0.7527], ["N", 0.4294, 0.9452, 0.8498], ["Al", 0.5968, 0.5103, 0.9221], ["Al", 0.8243, 0.4875, 0.9497], ["Mg", 0.2807, 0.5274, 0.8199], ["Mg", 0.7647, 0.3903, 0.7979], ["N", 0.1825, 0.3022, 0.8039], ["O", 0.7676, 0.9538, 0.7094], ["O", 0.4049, 0.09, 0.6994], ["N", 0.6002, 0.3662, 0.6979], ["Mg", 0.8335, 0.1562, 0.7238], ["Al", 0.5125, 0.8658, 0.6624], ["O", 0.8292, 0.5907, 0.8101], ["Mg", 0.311, 0.3317, 0.9358], ["N", 0.4556, 0.8428, 0.7005]]}, "definitions": "The barrier for holes is the channel's valence edge less the insulator's, and that for electrons is the insulator's conduction edge less the channel's. By our own rule, the glass's valence edge passes over one filled level for every 20 anions, which in oxides usually puts it 0.2 to 0.7 eV under the highest, and with nitrogen can put it further. Its conduction edge passes over up to as many empty levels that are spread over fewer than ten atoms.", "run_times": ["r²SCAN and HSE06 on the channel's crystal (8 atoms): 8 s on 16 vCPUs (Intel Xeon).", "melt, quench and vibrations of the glass with PET-MAD, 6 runs (131 atoms): 2,327 to 3,266 s each on 4 vCPUs (AMD EPYC).", "r²SCAN relaxation of the glass in the DFT code, 6 runs (131 atoms): 96 to 586 s each on 16 vCPUs (AMD EPYC, Intel Xeon).", "levels of the glass in the DFT code, once with HSE06 and twice with dielectric-dependent PBE0, 6 runs (131 atoms): 287 to 531 s each on 16 vCPUs (AMD EPYC, Intel Xeon).", "melt and quench of the insulator on the channel with PET-MAD, 10 runs (299 atoms): 925 to 2,479 s each on 16 vCPUs (AMD EPYC, Intel Xeon).", "r²SCAN relaxation of the stack in the DFT code, 10 runs (395 atoms): 155 to 489 s each on 16 vCPUs (AMD EPYC, Intel Xeon)."]}